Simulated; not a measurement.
{"formula": "RbAg2Cd2Cl7", "space_group": "I4/mmm", "property": "electric field gradients and quadrupole couplings", "method": {"name": "r²SCAN+rVV10", "program": "dft", "known_error": "In our tests on 74 crystals, 83 quadrupole couplings of various elements lay typically 10% from the measured ones, and within 25% four times in five, though small ones can be far off."}, "notes": ["The gradients are for atoms at rest. Vzz is the tensor's principal value of largest size. A coupling is the size of eQVzz/h, for the isotope's tabulated quadrupole moment Q (Stone, IAEA, INDC(NDS)-0833, 2021). A site's number counts its element's sites in the structure's order.", "The remaining notes are on the crystal's structure and ground state.", "r²SCAN+rVV10 puts Cu's and Ag's filled d levels too high, so such a compound's gap is typically 1 to 2 eV too narrow, and can close."], "structure": {"cell": {"a": 5.345, "c": 21.041}, "sites": [["Rb", "2a", 0, 0, 0], ["Ag", "4d", 0, 0.5, 0.25], ["Cd", "4e", 0, 0, 0.3793], ["Cl", "2b", 0, 0, 0.5], ["Cl", "4e", 0, 0, 0.2572], ["Cl", "8g", 0, 0.5, 0.1177]], "relaxed_in": "r²SCAN+rVV10", "starting_structure": "a calculated one from the Alexandria database"}, "values": {"sites": {"Rb": {"Vzz_1e21_V_per_m2": -0.82, "asymmetry": 0.0, "isotope": "87Rb", "quadrupole_coupling_size_MHz": 2.65, "highest_NQR_line_MHz": 1.32}, "Ag": {"Vzz_1e21_V_per_m2": 0.69, "asymmetry": 0.0}, "Cd": {"Vzz_1e21_V_per_m2": -4.67, "asymmetry": 0.0}, "Cl1": {"Vzz_1e21_V_per_m2": 13.7, "asymmetry": 0.0, "Vzz_axis": "along c (towards a neighbouring Cd)", "isotope": "35Cl", "quadrupole_coupling_size_MHz": 27.2, "highest_NQR_line_MHz": 13.6}, "Cl2": {"Vzz_1e21_V_per_m2": 0.83, "asymmetry": 0.0, "Vzz_axis": "along c (towards a neighbouring Cd)", "isotope": "35Cl", "quadrupole_coupling_size_MHz": 1.64, "highest_NQR_line_MHz": 0.822}, "Cl3": {"Vzz_1e21_V_per_m2": 10.5, "asymmetry": 0.6, "Vzz_axis": "at right angles to c (towards a neighbouring Cd)", "isotope": "35Cl", "quadrupole_coupling_size_MHz": 20.8, "highest_NQR_line_MHz": 11.0}}}, "ground_state": {"method": "r²SCAN+rVV10", "program": "dft", "energy_above_hull_meV_per_atom": 33, "magnetic_order": "none"}, "notes_on_the_results": {"notes": ["By Löwdin's projections, Cl1's p orbital along the axis of Vzz holds 1.79 electrons, and the two across it 1.96 each on average; Cl2's p orbital along the axis of Vzz holds 1.86 electrons, and the two across it 1.87 each on average; Cl3's p orbital along the axis of Vzz holds 1.82 electrons, and the two across it 1.94 each on average. These counts move charge from anions to cations, so they compare only between sites with like neighbours, and to about 0.03 electron. In our tests an imbalance of under 0.2 electron followed the gradient poorly."]}, "run_times": {"this_property": ["r²SCAN+rVV10 single point with electric field gradients (12 atoms, 147 k-points): 12 s on 4 vCPUs (AMD EPYC).", "r²SCAN+rVV10 single point (12 atoms, 147 k-points): 11 s on 4 vCPUs (AMD EPYC).", "Together these used 92 vCPU-seconds."]}}